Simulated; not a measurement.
{"formula": "Sn", "space_group": "Fd-3m", "property": "relaxed structure and ground state", "method": {"name": "optB86b-vdW", "program": "VASP 6.6.1", "in_general": "The crystal is relaxed with density functional theory in VASP, a plane-wave PAW code, using optB86b-vdW, a nonlocal van der Waals functional, with spin. DFT starts from a learned potential's guess (PET-MAD or PET-OMat) where that lies near the starting structure, and from the starting structure too where the guess goes far. A few collinear magnetic orders are tried wherever a moment survives, and the relaxation keeps the starting symmetry unless such an order lowers it. All this is at 0 K, for perfectly ordered crystals, without zero-point energy, spin–orbit coupling or a Hubbard U. VASP gives the energies, forces and stresses, and our own optimiser moves the atoms and the cell, with the stress corrected for the finite cutoff."}, "structure": {"origin_choice": 2, "cell": {"a": 6.588}, "sites": [["Sn", "8a", 0.125, 0.125, 0.125]], "relaxed_in": "optB86b-vdW", "starting_structure": "a measured one from the Crystallography Open Database", "before_relaxation": {"space_group": "Fd-3m", "origin_choice": 2, "cell": {"a": 6.491}, "sites": [["Sn", "8a", 0.125, 0.125, 0.125]]}}, "values": {"volume_Å3_per_atom": 35.74, "density_g_per_cm3": 5.51, "formation_energy_eV_per_atom": 0.023, "band_gap_eV": 0.0, "magnetic_order": "none"}, "measured": ["Measured at an unlisted temperature: a = 6.491 Å (Wyckoff, Crystal Structures, volume 1, 1963; COD 9008568). The relaxed volume is 4.5% larger."], "notes_on_the_results": {"notes": ["Relaxed Sn: space group Fd-3m, 2 atoms in the primitive cell, 35.74 Å³ per atom, 5.51 g/cm³", "Neighbours: Sn has 4 Sn at 2.85 Å [tetrahedron].", "Formation energy: 0.023 eV per atom, from white Sn (space group I4_1/amd; optB86b-vdW puts this form 23 meV per atom lower than grey Sn).", "Magnetism: no moments survive from a start with parallel spins.", "Band gap (optB86b-vdW): none, as the valence and conduction bands overlap, by at least 0.23 eV. The density of states at the Fermi level, averaged over about 0.1 eV, is 0.07 per eV per atom."]}, "run_times": {"this_calculation": ["VASP, optB86b-vdW single point (2 atoms, 4×4×4 k-mesh, spin-polarised, light settings): 21 s on 16 vCPUs (AMD EPYC).", "The learned potential PET-OMat, finite-difference Hessian to precondition DFT's relaxation, 2 runs (2 atoms): 8 to 12 s each on 4 vCPUs (AMD EPYC).", "VASP, optB86b-vdW relaxation, 2 runs (2 atoms, 3 steps): 63 s (9×9×9 k-mesh) and 76 s (12×12×12 k-mesh) on 16 vCPUs (AMD EPYC).", "VASP, optB86b-vdW single point with band energies (2 atoms, 9×9×9 k-mesh, bands at 268 k-points): 55 s on 16 vCPUs (AMD EPYC).", "Together these used 59 vCPU-minutes."]}}